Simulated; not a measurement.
{"formula": "Sc2PtAu", "space_group": "Fm-3m", "property": "Bader charges", "method": {"name": "r²SCAN, with Bader's analysis of the density", "program": "our DFT code", "known_error": "In our tests on over 100 crystals, our DFT code's and VASP's mean charges of an element differed by 0.01 e in the median, and by about 0.3 e at most, in perchlorates, where our DFT code's match a calculation with all the electrons."}, "notes": ["A Bader charge is not an oxidation state: in a salt it's usually smaller, and in an alloy it also counts how the atoms share the space.", "Our own script averages the atoms' charges, and gives any maximum of the density on a bond between two like atoms of a non-metal or metalloid to those atoms.", "Electrons between the atoms, as in an electride, count as an atom's unless the density has a maximum there.", "The values leave out spin–orbit coupling."], "caution": "The crystal's structure or ground state is in some doubt; see the notes after the results.", "structure": {"cell": {"a": 6.666}, "sites": [["Sc", "8c", 0.25, 0.25, 0.25], ["Pt", "4a", 0, 0, 0], ["Au", "4b", 0.5, 0.5, 0.5]], "relaxed_in": "r²SCAN", "starting_structure": "a calculated one from the Alexandria database"}, "values": {"mean_charges_e": {"Sc": 1.68, "Pt": -1.85, "Au": -1.5}, "mean_basin_volumes_Å3": {"Sc": 10.5, "Pt": 27.3, "Au": 25.8}}, "ground_state": {"method": "r²SCAN", "program": "our DFT code", "energy_above_hull_meV_per_atom": 18, "magnetic_order": "none"}, "notes_on_the_results": {"notes": ["The remaining notes are on the crystal's structure and ground state.", "Another structure of this formula, one built by analogy with a form of Er₂PtAu, in space group Pmc2_1, lies 10 meV per atom below the crystal."]}, "run_times": {"this_property": ["Our DFT code, r²SCAN single point with Bader charges (4 atoms, 14×14×14 k-mesh): 12 s on 4 vCPUs (Intel Xeon)."]}}